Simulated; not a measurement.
{"formula": "Ba3ZnGa3", "space_group": "C2/m", "property": "Bader charges", "method": {"name": "r²SCAN, with Bader's analysis of the density", "program": "our DFT code", "known_error": "In our tests on over 100 crystals, our DFT code's and VASP's mean charges of an element differed by 0.01 e in the median, and by about 0.3 e at most, in perchlorates, where our DFT code's match a calculation with all the electrons."}, "notes": ["Sites are numbered by element in the order of the structure's list, and are given only where an element's atoms differ by 0.05 e or more.", "A Bader charge is not an oxidation state: in a salt it's usually smaller, and in an alloy it also counts how the atoms share the space.", "Our own script averages the atoms' charges, and gives any maximum of the density on a bond between two like atoms of a non-metal or metalloid to those atoms.", "Electrons between the atoms, as in an electride, count as an atom's unless the density has a maximum there."], "caution": "The crystal's structure or ground state is in some doubt; see the notes after the results.", "values": {"mean_charges_e": {"Ba": 1.11, "Zn": -0.5, "Ga": -0.95}, "charges_of_unlike_sites_e": {"Ba1": 1.15, "Ba2": 1.09, "Ba3": 1.1, "Ga1": -0.67, "Ga2": -1.08, "Ga3": -1.1}, "mean_basin_volumes_Å3": {"Ba": 32.3, "Zn": 23.7, "Ga": 33.9}}, "structure": {"cell": {"a": 13.016, "b": 4.464, "c": 16.196, "beta": 109.13}, "sites": [["Ba", "4i", 0.0137, 0, 0.3889], ["Ba", "4i", 0.1133, 0, 0.9242], ["Ba", "4i", 0.2393, 0, 0.2333], ["Zn", "4i", 0.2903, 0, 0.6159], ["Ga", "4i", 0.3056, 0, 0.4625], ["Ga", "4i", 0.4113, 0, 0.9226], ["Ga", "4i", 0.4622, 0, 0.771]], "relaxed_in": "r²SCAN", "starting_structure": "a calculated one from the Alexandria database"}, "ground_state": {"method": "r²SCAN", "program": "our DFT code", "energy_above_hull_meV_per_atom": 53, "magnetic_order": "antiferromagnetic"}, "notes_on_the_results": {"notes": ["The remaining notes are on the crystal's structure and ground state.", "Only some starts reach its moments, and DFT often gives such a metal moments that the real one lacks, so this one's may not be real."]}, "run_times": {"this_property": ["Our DFT code, r²SCAN single point with Bader charges (28 atoms, 120 k-points, spin-polarised): 7.8 min on 16 vCPUs (AMD EPYC)."]}}